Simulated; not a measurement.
{"formula": "Sr2ZnP2", "space_group": "Cmc2_1", "property": "spin–orbit splittings at the band edges", "method": {"name": "r²SCAN with spin–orbit coupling", "program": "dft", "known_error": "In our tests on 11 semiconductors with no atom heavier than tellurium, r²SCAN's split-off energies were typically 5% under the measured ones (in Carrier and Wei, arXiv:cond-mat/0403409), while its gaps are usually too narrow, and its spin splittings have had only one test against measurement (Sakano et al., arXiv:1205.3005)."}, "notes": ["The bands, and so the gap, were made self-consistent with spin–orbit coupling, with no atom moved.", "Coordinates of k are in the reciprocal axes of the conventional cell.", "The remaining notes are on the crystal's structure and ground state.", "The gap in r²SCAN+rVV10 is typically 20 to 30% too narrow, by our tests."], "values": {"r²SCAN_gap_without_the_coupling_eV": 1.17, "r²SCAN_gap_with_the_coupling_eV": 1.17, "valence_top_at": "Γ", "conduction_bottom_at": "zone-boundary point k = (0, 1, 0)", "valence_spin_splitting_meV": 0, "valence_spin_splitting_coefficient_α_eV_Å": "under 0.05", "conduction_spin_splitting_meV": 0, "conduction_spin_splitting_coefficient_α_eV_Å": "under 0.05"}, "structure": {"cell": {"a": 4.197, "b": 16.093, "c": 7.395}, "sites": [["Sr", "4a", 0, 0.0348, 0], ["Sr", "4a", 0, 0.2064, 0.3281], ["Zn", "4a", 0, 0.4054, 0.1412], ["P", "4a", 0, 0.165, 0.7215], ["P", "4a", 0, 0.4385, 0.7982]], "relaxed_in": "r²SCAN+rVV10", "starting_structure": "a calculated one from the Alexandria database"}, "ground_state": {"method": "r²SCAN+rVV10", "program": "dft", "energy_above_hull_meV_per_atom": 0, "magnetic_order": "none"}, "notes_on_the_results": {"notes": ["Without the coupling, the valence edge at Γ has three levels within 284 meV. With it, the second pair of levels there lies 197 meV lower than the first, and the third 290 meV lower. The closest fit to one threefold level has a split-off energy of 46 meV. That doesn't count as a value, since unrelated levels can fit so small an energy by chance.", "Without the coupling, the conduction edge isn't a threefold level that lies clear of the other bands, so it gets no split-off energy.", "Spins at the valence edge: the band's two branches lie within 1 meV of each other. Near Γ they have no splitting that is linear in k, or one with a coefficient under 0.05 eV Å. The fit gives about 0.049, which is too small to be resolved here.", "Spins at the conduction edge: the band's two branches lie within 1 meV of each other. Near the zone-boundary point k = (0, 1, 0) they have no splitting that is linear in k, or one with a coefficient under 0.05 eV Å. The fit gives about 0.011, which is too small to be resolved here."]}, "run_times": {"this_property": ["r²SCAN single point, 2 runs (10 atoms): 15 s (160 k-points) and 18 s (48 k-points) on 4 vCPUs (AMD EPYC).", "r²SCAN single point with band energies, 2 runs (10 atoms, 48 k-points): 11 s (bands at 8 k-points) and 24 s (bands at 66 k-points) on 4 vCPUs (AMD EPYC).", "r²SCAN+SOC single point with band energies (10 atoms, 48 k-points, with a search for the band edges over many further k-points): 29 s on 16 vCPUs (AMD EPYC).", "Together these used 12 vCPU-minutes."]}}